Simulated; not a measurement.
{"material": "amorphous SiO₂/largely crystalline HfO₂ with an oxide layer of 50% Ca and 50% Dy", "family": "dipole layers between amorphous silica and largely crystalline hafnia", "design": {"dopant": "Ca", "codopant": "Dy", "share": 50}, "added_cations_1e14_per_cm2": {"Ca": 3.63, "Dy": 3.63}, "method": "Learned potentials made this structure. NEP89 quenched the two films, and PET-MAD relaxed them, and then, with every mass set to 25 u, melted the middle of the stack at 5000 K, held it at 3200 K for 4.5 ps, cooled it to 1400 K in 9 ps and then to 100 K, and relaxed it. r²SCAN in our DFT code at 500 eV (PAW, Γ point, dipole correction) then relaxed it for up to 12 steps, towards 0.12 eV/Å. Atoms tagged 0 stayed where the potentials put them, and those tagged 2 moved as one body. The undoped stacks' and crystalline oxides' values were calculated beforehand in our DFT code, with the same PAW files. A threshold shift is the vacuum step of a blank, which is the same stack with a layer of HfO₂, less this stack's. The learned potential is poor for open 4f shells, so it melted Y in place of Dy, and only the DFT relaxation tells the two apart. There Dy is trivalent, with its 4f electrons held in the core, so their levels are left out of the gap.", "check_against_measurements": "This method missed its check: for six elements, differences between mean shifts were 0.32 V off, where 0.25 was allowed and predicting no change gives 0.44. That supports a large change's direction, and not its size. The other quantities are unchecked. No measured shift was compared for Ca. Measured with Dy alone, in other stacks: about −0.25 V from a 1 nm cap, of which an unknown share reached the interface (Van Elshocht et al., Journal of Vacuum Science and Technology B 27, 209, 2009).", "limits": "There is no silicon channel, gate metal or fixed charge, and the layer was put at the interface by hand. The potentials have no explicit long-range electrostatics. PET-MAD's energies favour large dipoles more than r²SCAN's do, so it probably exaggerates differences between layers. The slab's free faces can set its gap. The melt's height is fixed by an assumed volume for each oxide, which the added thickness mostly repeats.", "note": "This is one small glass. Its step scatters from glass to glass by 0.6 to 1.2 V, depending on the layer, so only the mean of many is a prediction. A state's shares are as our DFT code divides it among the atoms, and another division would give other shares.", "caution": "Some of these results are doubtful; see the notes after them.", "zero_of_the_shifts": "The blank only adds HfO₂ to HfO₂, which should shift nothing, yet its vacuum step lies 0.26 ± 0.05 V from that of the stack with no layer, for an unknown cause. So the zero of these shifts is unsure by about that much, and those from the blank were mostly more negative than the measured ones.", "threshold_shift_of_all_cells_V": {"mean": -0.68, "standard_error": 0.082, "cells": 128, "mean_from_the_stack_with_no_layer": -0.415}, "r2SCAN": {"vacuum_step_hafnia_less_silica_eV": -1.148, "slab_gap_eV": 3.953, "highest_filled_state_shares": {"O": 0.95, "Si": 0.01, "Hf": 0.03, "Ca": 0.0, "Dy": 0.01}, "lowest_empty_state_shares": {"O": 0.4, "Si": 0.0, "Hf": 0.6, "Ca": 0.0, "Dy": 0.0}, "threshold_shift_V": -0.471, "largest_force_left_eV_per_angstrom": 0.049, "dopants": {"Ca": {"effective_coordination_number": 5.04, "oxygen_bond_angstrom": 2.367, "share_of_its_oxygens_on_Si": 0.57, "share_of_its_oxygens_on_Hf": 0.52}, "Dy": {"effective_coordination_number": 5.65, "oxygen_bond_angstrom": 2.295, "share_of_its_oxygens_on_Si": 0.44, "share_of_its_oxygens_on_Hf": 0.67}}, "Si_O_Si_bridges": 41, "oxygens_on_one_Si": 14, "O_O_bonds": 0}, "structure_from_the_learned_potentials": {"cell_angstrom": [10.5, 10.5, 29.0], "elements": "O O O O O O Si Si O Si Si O Si Si O O O Si O O O O O Si O Si O O O O O O Si O O Si Si Si O Si O O O O Si O O O Si O O Si Si Si O Si O O O Si O Si O O O Si O O O Si O O O Hf O Hf O O Hf O O O O O Hf Hf O O O O O O Hf O Hf O O O O Hf O O O O O O Hf Hf Hf Hf O O Hf O O O Hf Hf O O O Hf O O O Hf Hf Hf O Hf O O O Hf Hf O O Hf O O O O O Hf Ca Dy O O O Dy O O O Ca O O Ca O Ca Dy O Dy", "tags": "010010110101110000001111100001100101110110010101000011100010001111111111211221122212122212112112111122211112121122222122212122222121121112112111111111111111111111", "positions_angstrom": [[6.141, 8.973, 7.449], [9.153, 3.805, 10.775], [9.391, 1.949, 9.209], [10.166, 5.298, 6.403], [1.134, 8.037, 10.135], [6.963, 2.756, 8.562], [8.116, 2.92, 9.748], [1.578, 1.022, 14.617], [1.742, 6.793, 5.631], [4.477, 10.076, 10.698], [8.683, 5.002, 7.009], [8.696, 0.227, 11.235], [9.686, 7.768, 15.706], [5.026, 6.585, 14.546], [5.403, 3.307, 6.604], [3.148, 7.397, 7.808], [1.824, 9.548, 8.132], [3.17, 6.574, 6.403], [3.683, 3.306, 8.582], [4.172, 9.455, 9.198], [5.568, 7.06, 10.41], [7.22, 2.302, 10.981], [8.675, 6.106, 13.525], [2.681, 3.967, 9.766], [9.585, 8.082, 11.891], [0.199, 6.823, 6.154], [8.494, 9.266, 6.725], [4.538, 7.1, 5.675], [6.724, 8.22, 5.154], [4.15, 2.585, 13.232], [2.546, 3.037, 11.07], [7.877, 6.436, 6.788], [0.592, 8.653, 8.719], [1.093, 4.241, 9.328], [10.077, 9.801, 9.203], [9.046, 0.394, 9.653], [0.272, 7.199, 11.228], [5.58, 7.69, 11.88], [7.638, 0.006, 8.963], [8.514, 7.626, 13.031], [6.178, 7.566, 15.084], [3.407, 5.007, 6.655], [8.854, 4.558, 8.583], [10.023, 6.142, 10.278], [5.357, 8.448, 6.092], [8.488, 4.072, 17.722], [4.016, 9.436, 6.434], [3.456, 0.679, 11.288], [8.147, 7.855, 5.943], [7.968, 3.675, 6.324], [6.979, 1.038, 6.616], [7.304, 10.127, 7.437], [3.054, 2.0, 12.214], [5.073, 5.523, 10.092], [5.997, 0.042, 10.95], [4.506, 4.257, 7.57], [0.11, 7.644, 7.555], [5.345, 5.358, 8.484], [9.03, 8.546, 14.359], [3.329, 9.028, 7.883], [9.567, 7.525, 5.175], [6.842, 2.643, 6.952], [5.821, 4.543, 11.059], [7.16, 1.09, 13.235], [2.664, 1.65, 15.656], [7.232, 0.827, 11.676], [3.411, 5.361, 10.179], [0.097, 1.43, 15.207], [7.052, 8.094, 12.437], [10.076, 4.653, 9.741], [1.162, 6.59, 12.422], [4.397, 8.856, 11.822], [10.191, 3.526, 23.844], [2.352, 6.181, 16.499], [9.909, 2.074, 19.344], [10.189, 10.217, 22.319], [4.94, 9.098, 22.031], [6.349, 7.497, 19.824], [4.966, 5.953, 19.183], [4.939, 6.376, 21.832], [4.94, 3.847, 22.022], [6.688, 3.527, 23.842], [5.075, 9.297, 17.805], [8.439, 9.102, 22.026], [4.857, 9.06, 19.757], [6.689, 4.965, 22.312], [10.192, 6.333, 23.784], [10.187, 1.083, 23.796], [8.029, 9.215, 18.313], [1.438, 9.097, 22.027], [7.056, 2.072, 19.142], [2.382, 8.187, 17.058], [1.439, 7.624, 23.416], [3.776, 7.492, 19.478], [1.254, 1.04, 19.742], [8.44, 3.852, 22.03], [10.233, 8.886, 16.715], [1.493, 10.364, 18.188], [0.925, 3.754, 17.513], [1.494, 4.543, 19.27], [4.947, 1.126, 21.835], [8.439, 6.379, 21.829], [3.186, 8.773, 23.846], [6.825, 10.054, 20.271], [3.744, 5.052, 17.455], [3.591, 7.086, 15.085], [6.686, 8.335, 16.905], [1.439, 2.378, 23.421], [6.45, 1.466, 17.044], [4.939, 7.626, 23.419], [2.307, 2.606, 19.468], [10.055, 10.095, 20.163], [10.192, 4.963, 22.313], [3.19, 6.33, 23.788], [1.444, 6.374, 21.83], [10.188, 8.774, 23.843], [3.189, 10.211, 22.318], [8.203, 8.136, 20.081], [6.689, 6.333, 23.787], [6.69, 8.775, 23.845], [8.44, 1.132, 21.835], [8.468, 0.567, 19.195], [1.441, 3.845, 22.026], [1.323, 6.304, 18.281], [3.191, 3.524, 23.843], [3.19, 4.963, 22.313], [8.439, 7.629, 23.414], [4.941, 2.379, 23.417], [3.192, 1.082, 23.787], [8.366, 3.736, 19.621], [1.436, 1.125, 21.838], [6.1, 6.385, 17.509], [5.435, 5.038, 14.782], [6.69, 10.217, 22.32], [9.926, 2.826, 16.7], [0.425, 6.765, 15.354], [4.557, 1.626, 17.577], [8.44, 2.379, 23.421], [3.396, 4.839, 20.143], [9.322, 3.987, 15.23], [6.694, 1.084, 23.795], [3.3, 10.379, 20.199], [6.691, 10.256, 16.018], [0.793, 8.367, 18.303], [8.557, 0.289, 14.783], [3.193, 10.225, 16.77], [6.351, 2.958, 15.846], [8.427, 7.072, 16.434], [4.834, 6.721, 12.931], [3.951, 3.412, 15.707], [2.009, 9.949, 14.658], [1.714, 1.619, 13.095], [8.604, 1.244, 17.191], [2.601, 8.18, 13.346], [10.15, 4.643, 20.181], [6.645, 4.728, 20.099], [6.189, 3.432, 12.862], [9.836, 7.462, 19.395], [4.562, 2.427, 19.854], [7.406, 5.115, 16.022], [2.149, 4.694, 15.08], [0.264, 5.095, 13.958]]}, "structure_after_r2SCAN": {"cell_angstrom": [10.5, 10.5, 29.0], "elements": "O O O O O O Si Si O Si Si O Si Si O O O Si O O O O O Si O Si O O O O O O Si O O Si Si Si O Si O O O O Si O O O Si O O Si Si Si O Si O O O Si O Si O O O Si O O O Si O O O Hf O Hf O O Hf O O O O O Hf Hf O O O O O O Hf O Hf O O O O Hf O O O O O O Hf Hf Hf Hf O O Hf O O O Hf Hf O O O Hf O O O Hf Hf Hf O Hf O O O Hf Hf O O Hf O O O O O Hf Ca Dy O O O Dy O O O Ca O O Ca O Ca Dy O Dy", "tags": "010010110101110000001111100001100101110110010101000011100010001111111111211221122212122212112112111122211112121122222122212122222121121112112111111111111111111111", "positions_angstrom": [[6.141, 8.973, 7.449], [9.241, 3.828, 10.765], [9.391, 1.949, 9.209], [10.166, 5.298, 6.403], [1.093, 8.064, 10.176], [6.963, 2.756, 8.562], [8.145, 2.952, 9.735], [1.214, 0.794, 14.383], [1.742, 6.793, 5.631], [4.412, 10.117, 10.67], [8.683, 5.002, 7.009], [8.642, 0.232, 11.229], [9.302, 7.414, 15.576], [4.654, 6.341, 14.315], [5.403, 3.307, 6.604], [3.148, 7.397, 7.808], [1.824, 9.548, 8.132], [3.17, 6.574, 6.403], [3.683, 3.306, 8.582], [4.172, 9.455, 9.198], [5.441, 7.075, 10.329], [7.265, 2.362, 10.988], [8.439, 5.905, 13.166], [2.641, 3.956, 9.723], [9.369, 8.024, 11.737], [0.199, 6.823, 6.154], [8.494, 9.266, 6.725], [4.538, 7.1, 5.675], [6.724, 8.22, 5.154], [3.877, 2.425, 13.19], [2.4, 3.036, 11.018], [7.877, 6.436, 6.788], [0.592, 8.653, 8.719], [1.088, 4.257, 9.217], [10.077, 9.801, 9.203], [9.044, 0.393, 9.657], [0.112, 7.179, 11.139], [5.39, 7.667, 11.807], [7.638, 0.006, 8.963], [8.305, 7.456, 12.841], [5.806, 7.304, 14.864], [3.407, 5.007, 6.655], [8.854, 4.558, 8.583], [9.977, 6.208, 10.038], [5.357, 8.448, 6.092], [8.027, 3.707, 17.498], [4.016, 9.436, 6.434], [3.294, 0.663, 11.154], [8.147, 7.855, 5.943], [7.968, 3.675, 6.324], [6.979, 1.038, 6.616], [7.304, 10.127, 7.437], [2.811, 1.908, 12.112], [5.012, 5.516, 10.077], [5.902, 0.169, 10.878], [4.506, 4.257, 7.57], [0.11, 7.644, 7.555], [5.345, 5.358, 8.484], [8.766, 8.26, 14.234], [3.329, 9.028, 7.883], [9.567, 7.525, 5.175], [6.842, 2.643, 6.952], [5.744, 4.548, 11.065], [6.995, 1.054, 13.182], [2.256, 1.384, 15.478], [7.177, 0.858, 11.626], [3.352, 5.35, 10.145], [-0.287, 1.172, 14.933], [6.85, 8.038, 12.377], [10.1, 4.675, 9.683], [0.895, 6.45, 12.331], [4.318, 8.916, 11.796], [9.697, 3.11, 23.587], [1.93, 5.878, 16.252], [9.417, 1.688, 19.162], [9.695, 9.8, 22.062], [4.446, 8.682, 21.775], [5.881, 7.121, 19.599], [4.496, 5.586, 18.952], [4.445, 5.96, 21.575], [4.446, 3.431, 21.765], [6.193, 3.111, 23.585], [4.589, 8.925, 17.56], [7.945, 8.686, 21.769], [4.39, 8.691, 19.51], [6.195, 4.549, 22.056], [9.698, 5.916, 23.527], [9.693, 0.667, 23.539], [7.58, 8.847, 18.061], [0.944, 8.681, 21.77], [6.602, 1.685, 18.879], [1.941, 7.867, 16.821], [0.944, 7.208, 23.159], [3.304, 7.124, 19.243], [0.77, 0.685, 19.498], [7.946, 3.436, 21.773], [9.831, 8.512, 16.608], [1.049, 10.03, 17.951], [0.451, 3.411, 17.278], [1.027, 4.185, 19.03], [4.453, 0.71, 21.578], [7.945, 5.963, 21.573], [2.692, 8.356, 23.589], [6.356, 9.67, 20.012], [3.316, 4.722, 17.213], [3.207, 6.782, 14.862], [6.229, 8.03, 16.691], [0.945, 1.962, 23.164], [6.017, 1.175, 16.798], [4.445, 7.21, 23.162], [1.826, 2.234, 19.218], [9.575, 9.675, 19.907], [9.697, 4.547, 22.056], [2.696, 5.914, 23.531], [0.95, 5.958, 21.573], [9.694, 8.358, 23.586], [2.695, 9.795, 22.061], [7.752, 7.747, 19.827], [6.194, 5.917, 23.53], [6.196, 8.359, 23.588], [7.946, 0.715, 21.578], [8.007, 0.18, 18.931], [0.947, 3.428, 21.769], [0.928, 5.952, 18.068], [2.696, 3.108, 23.586], [2.696, 4.546, 22.056], [7.944, 7.213, 23.158], [4.447, 1.963, 23.16], [2.698, 0.666, 23.53], [7.902, 3.341, 19.389], [0.941, 0.708, 21.581], [5.645, 6.062, 17.28], [5.078, 4.801, 14.502], [6.196, 9.801, 22.063], [9.47, 2.547, 16.404], [-0.003, 6.374, 15.22], [4.144, 1.244, 17.374], [7.946, 1.962, 23.164], [2.926, 4.452, 19.895], [8.879, 3.748, 14.975], [6.2, 0.668, 23.538], [2.802, 9.962, 19.953], [6.251, 9.949, 15.807], [0.416, 7.995, 18.165], [8.223, -0.053, 14.679], [2.742, 9.927, 16.558], [5.886, 2.713, 15.659], [7.991, 6.746, 16.216], [4.505, 6.665, 12.721], [3.544, 3.143, 15.445], [1.644, 9.721, 14.398], [1.433, 1.47, 12.896], [8.191, 0.921, 16.922], [2.394, 8.021, 13.11], [9.675, 4.255, 19.93], [6.15, 4.317, 19.844], [5.953, 3.296, 12.826], [9.376, 7.068, 19.147], [4.088, 2.064, 19.593], [6.951, 4.82, 15.886], [1.752, 4.397, 14.819], [-0.124, 4.808, 13.686]]}, "notes_on_the_results": {"known_limit": "Where our DFT code holds a lanthanide's 4f shell in the core, it uses pslibrary's PAW files with an added f projector. That projector was set by agreement with VASP, so a repeat in VASP isn't wholly independent. "}, "run_times": ["melt and quench of 2 cells with the learned potential PET-MAD, 64 runs (162 atoms): 2,986 to 5,353 s each on 4 vCPUs (AMD EPYC, Intel Xeon).", "r²SCAN relaxation in our DFT code, 128 runs (162 atoms): 137 to 1,012 s each on 16 vCPUs (AMD EPYC, Intel Xeon).", "HSE06 single point in our DFT code, 4 runs (162 atoms): 480 to 729 s each on 16 vCPUs (AMD EPYC)."]}